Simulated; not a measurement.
{"formula": "AgAlSiS4", "space_group": "I-4", "property": "band gap", "method": {"name": "HSE06, without phonons or spin–orbit coupling, but for the values that name the coupling", "program": "dft"}, "notes": ["HSE06's band edges were sought on its k-mesh, at points where the ground state's bands lie at or near their edges, and where its own levels pointed to a narrower gap. So a place that symmetry doesn't fix is usually taken from those bands, and is only rough.", "Coordinates of k are in the reciprocal axes of the conventional cell."], "structure": {"cell": {"a": 5.735, "c": 9.417}, "sites": [["Ag", "2a", 0, 0, 0], ["Al", "2b", 0, 0, 0.5], ["Si", "2c", 0, 0.5, 0.25], ["S", "8g", 0.2056, 0.2528, 0.364]], "relaxed_in": "r²SCAN", "starting_structure": "a calculated one from the Alexandria database"}, "values": {"band_gap_eV": 4.03, "gap_type": "indirect", "valence_top_at": "near k = (0.04, 0.31, 1)", "conduction_bottom_at": "Γ", "least_direct_gap_eV": 4.27, "least_direct_gap_at": "near k = (0.04, 0.25, 1)", "band_gap_with_spin_orbit_eV": 4.01}, "ground_state": {"method": "r²SCAN", "program": "dft", "energy_above_hull_meV_per_atom": 7, "band_gap_eV": 3.35, "magnetic_order": "none"}, "notes_on_the_results": {"notes": ["The gap with spin–orbit coupling is HSE06's, less the 0.02 eV that the coupling takes from the gap in r²SCAN on this structure."], "on_the_method": {"known_error": "In our tests on crystals other than halides to which it gave 4 to 6 eV, HSE06 missed 14 measured band gaps by 0.4 eV on average, nearly always too narrow, and 28 edges of absorption by as much, either way."}}, "run_times": {"this_property": ["HSE06 single point with band energies (7 atoms, 32 k-points, bands at 5 k-points): 16 s on 16 vCPUs (AMD EPYC).", "r²SCAN+SOC single point with band energies (7 atoms, 4×4×4 k-mesh, with a search for the band edges): 82 s on 16 vCPUs (Intel Xeon).", "Together these used 26 vCPU-minutes.", "Of these, the runs added for a study of the band edges with spin–orbit coupling used 22 vCPU-minutes."]}}